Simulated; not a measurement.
{"formula": "LaNdH2I4", "space_group": "P-6m2", "property": "band gap", "method": {"name": "HSE06, without phonons or spin–orbit coupling, but for the values that name the coupling", "program": "our DFT code", "known_error": "In our tests on six semiconductors with 4f electrons in the core, HSE06's gap was narrower than the measured one, mostly an edge of absorption, by 0.35 eV on average and by up to 0.6."}, "notes": ["HSE06's band edges were sought on its k-mesh, at points where the ground state's bands lie at or near their edges, and where its own levels pointed to a narrower gap. So a place that symmetry doesn't fix is usually taken from those bands, and is only rough.", "Real 4f levels can lie within the gap, and absorb light below it.", "Coordinates of k are in the reciprocal axes of the conventional cell.", "The remaining notes are on the crystal's structure and ground state.", "Nd is calculated as trivalent, with its 4f electrons held in the core, so their moment and levels are left out. Its PAW file is pslibrary's, regenerated with an added f projector that was set by agreement with VASP.", "The ground state's values with spin–orbit coupling are our DFT code's without it, plus the changes that VASP finds in r²SCAN, since our DFT code can't add it with our PAW files that hold 4f electrons in the core."], "caution": "The crystal's structure or ground state is in some doubt; see the notes after the results.", "structure": {"cell": {"a": 4.164, "c": 15.546}, "sites": [["La", "1a", 0, 0, 0], ["Nd", "1b", 0, 0, 0.5], ["H", "1c", "1/3", "2/3", 0], ["H", "1f", "2/3", "1/3", 0.5], ["I", "2h", "1/3", "2/3", 0.3621], ["I", "2i", "2/3", "1/3", 0.1416]], "relaxed_in": "r²SCAN+rVV10", "starting_structure": "a calculated one from the Open Quantum Materials Database"}, "values": {"band_gap_eV": 3.76, "gap_type": "indirect", "valence_top_at": "Γ", "conduction_bottom_at": "near k = (0.2, 0, 0)", "least_direct_gap_eV": 3.85, "least_direct_gap_at": "Γ", "band_gap_with_spin_orbit_eV": 3.63, "least_direct_gap_with_spin_orbit_eV": 3.72}, "ground_state": {"method": "r²SCAN+rVV10", "program": "our DFT code", "energy_above_hull_meV_per_atom": 3, "band_gap_eV": 3.17, "band_gap_with_spin_orbit_eV": 3.04, "magnetic_order_without_4f_moments": "none"}, "notes_on_the_results": {"notes": ["The gap with spin–orbit coupling is HSE06's, less the 0.13 eV that the coupling takes from the gap in VASP's r²SCAN on this structure. That is only an estimate, and may be too wide, since VASP's band edges weren't searched for. The least direct gap with it is estimated in the same way. The coupling can't be added in our DFT code, since our PAW files with 4f electrons in the core are only scalar-relativistic.", "The remaining notes are on the crystal's structure and ground state.", "The ground state's band edges weren't searched for again with spin–orbit coupling, so its gap with that may be too wide."]}, "run_times": {"this_property": ["Our DFT code, HSE06 single point with band energies (8 atoms, 50 k-points, bands at 6 k-points): 2.5 min on 16 vCPUs (Intel Xeon)."]}}